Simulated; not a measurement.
{"title": "The residual resistivity of NiSi2 (fluorite) with N between the sites, 5.8 for each 100 of all its sites", "composition, at.%": {"Ni": 31.5, "Si": 63.0, "N": 5.5}, "the perfect crystal": "NiSi2 (fluorite), Fm-3m (225)", "series": ["The residual resistivity of NiSi2 (fluorite) with N between the sites", "The residual resistivity of NiSi2 (fluorite) with defects, about 6 for each 100 of all the crystal's sites", "The residual resistivity of conductors with N between the sites, about 6 for each 100 of all the crystal's sites"], "method": "The Kubo–Greenwood formula, summed by our own script on the levels and velocities of plane-wave PAW DFT in VASP 6.6.1, in r²SCAN, PBEsol and LDA, all on structures that PBEsol relaxed at 520 eV on 2×2×2 k-points. Each method has one self-consistent run on each cell, on 8 other inequivalent k-points, at 400 eV, with a Gaussian smearing of 0.1 eV and the PBE PAW datasets N, Si and Ni. These cells have no spin, since PBEsol, begun with parallel moments, had kept none over 0.15 μB by the end of its relaxation, though its iterations can lose weak ones. A periodic cell conducts perfectly by itself, so each one's conductivity, as a mean over directions, was summed with an added scattering rate η of 0.1 to 0.5 eV (a Lorentzian's half width), and fitted to 1/(ρ + aη) + cη. The result is the cells' mean ρ, and the extrapolation is our own. The atoms are at rest, so it leaves out phonons, as well as grain boundaries, surfaces, spin–orbit coupling and localisation beyond the cell.", "structures found by": "Three supercells of different shapes each had 69 Ni and 138 Si sites. In each, 12 N atoms were put at random, but at least 2.45 Å apart, on images of one place. That place is the lowest that the learned potential PET-MAD found for a lone one, by relaxing it from 5 holes and points between neighbours. Each cell was shaken and relaxed on PET-MAD, and PBEsol then relaxed its atoms and its cell. The disorder is frozen in, and wasn't annealed. We didn't calculate whether the crystal would hold so much, or would hold it in this form, so a real film may instead have other defects, clusters or a second phase.", "our tests": "We compared about 680 of our results with about 3 defects for each 100 sites, in PBEsol, with the dilute limit by another method and program, which they needn't match exactly. In hosts with ample carriers, about 530 defects with no spin gave a median of 0.99 times that limit, with four fifths between 0.78 and 1.22 times, and all between 0.3 and 2.5. Another 70 weak scatterers, whose limit is under 5 µΩ·cm, gave 0.8 to 2.3 times, and 34 that were run with spin 0.2 to 1.9. In semimetals and other hosts with few carriers, 46 gave 0.1 to 3.3 times. That leaves out the cases that we call unresolved and ten whose guests lay in another place, and no larger amount was compared. The functionals share these errors, so their spread is no bound on them.", "lab check": "This method narrowly passed its lab check on crystals. r²SCAN (or PBEsol, for three with moments) was off by a factor of 1.32 on average, where our limit for passing is 1.35, against the measured residual resistivities of 21 crystals with 2 to 26% of vacancies or solutes. It gave 0.6 to 1.3 times the measured value, but 3.5 times for one nitride whose perfect crystal is unstable. It put in the right order all ten pairs that differ only in amount, and whose measured values differ by over 20%. None had interstitials or exchanged atoms, and none was of NiAl, TiN, Ru, Mo, Rh or Ir.", "doubts": ["Some of these results are doubtful; see the notes after them."], "results": {"r²SCAN": {"the residual resistivity, in µΩ·cm": 115, "the same from each cell alone, µΩ·cm": [106, 95.3, 144], "the same from η of 0.2 to 0.6 eV, µΩ·cm": 123, "the same for the perfect crystal, which should give zero, µΩ·cm": 1.5, "states at the Fermi level, per eV and atom": 0.23, "the perfect crystal's states there": 0.26}, "PBEsol": {"the residual resistivity, in µΩ·cm": 109, "the same from each cell alone, µΩ·cm": [106, 92.4, 128], "the same from η of 0.2 to 0.6 eV, µΩ·cm": 114, "the same for the perfect crystal, which should give zero, µΩ·cm": 0.9, "states at the Fermi level, per eV and atom": 0.26, "the perfect crystal's states there": 0.3}, "LDA": {"the residual resistivity, in µΩ·cm": 107, "the same from each cell alone, µΩ·cm": [106, 92.2, 124], "the same from η of 0.2 to 0.6 eV, µΩ·cm": 112, "the same for the perfect crystal, which should give zero, µΩ·cm": 0.8, "states at the Fermi level, per eV and atom": 0.26, "the perfect crystal's states there": 0.31}}, "the methods' range, as % of their mean": 7, "the resistivity over the number of defects for each 100 of all the sites, µΩ·cm": {"r²SCAN": 20, "PBEsol": 19, "LDA": 18}, "each element's rough share of the states at the Fermi level within the atoms' spheres, in r²SCAN, %": {"Ni": 65, "Si": 32, "N": 3}, "the relaxed cells, in PBEsol": {"density, g/cm³": 4.76, "the perfect crystal's density, g/cm³": 4.87, "swelling over the perfect crystal with as many sites, % by volume (unsure by 0.5 points or more)": 4.5, "a guest's mean number of host atoms within 1.25 times its distance from the second nearest": {"Si": 2.3, "Ni": 1.0}, "the largest principal strain of any cell against the perfect crystal, at equal volumes, % (unsure by up to 2 points)": 1.9, "rms move of the atoms from their sites, Å": 0.23, "shortest and typical distance from an atom of the first element to the nearest of the second, Å": {"N–N": [2.62, 3.81], "N–Ni": [1.83, 1.89], "N–Si": [1.68, 1.71], "Ni–Ni": [2.71, 3.65], "Ni–Si": [2.14, 2.29], "Si–Si": [2.38, 2.57]}}, "the first cell": {"vectors, Å": [[5.465, -8.251, 8.153], [-10.993, -8.289, -2.714], [8.205, -8.235, -10.859]], "atoms, Å": [["N", -3.77, -17.71, 2.56], ["N", -2.7, -9.48, -6.26], ["N", 1.56, -10.94, -9.11], ["N", 0.89, -18.07, -2.65], ["N", -0.47, -9.68, -2.27], ["N", 2.68, -14.84, 1.14], ["N", -6.98, -13.88, 0.81], ["N", -0.89, -12.23, 5.48], ["N", 12.54, -15.53, -2.77], ["N", 4.43, -13.78, -7.05], ["N", -4.34, -14.75, -2.64], ["N", 3.67, -9.32, -0.04], ["Si", 1.39, -15.17, -9.42], ["Si", 3.93, -12.27, -6.47], ["Si", 4.15, -12.31, -9.43], ["Si", 6.86, -9.58, -6.76], ["Si", 6.84, -9.62, -9.44], ["Si", -1.38, -15.16, -9.48], ["Si", 1.31, -17.91, -6.82], ["Si", 4.19, -15.04, -4.02], ["Si", 3.85, -15.27, -6.5], ["Si", 6.87, -12.36, -4.13], ["Si", 6.88, -12.36, -6.82], ["Si", -1.39, -17.9, -6.79], ["Si", -1.4, -17.9, -9.45], ["Si", 1.34, -15.12, -6.71], ["Si", 4.03, -17.79, -4.16], ["Si", 6.82, -15.1, -1.33], ["Si", 6.84, -15.13, -4.11], ["Si", 9.44, -12.37, -1.39], ["Si", 9.46, -12.3, -4.16], ["Si", 1.55, -17.63, -4.16], ["Si", 6.57, -17.7, -1.62], ["Si", 4.15, -6.85, -6.77], ["Si", 9.56, -15.1, -1.36], ["Si", 1.3, -20.81, -1.4], ["Si", 1.26, -20.7, -4.1], ["Si", 4.09, -17.9, -1.4], ["Si", -1.4, -12.49, -9.65], ["Si", 1.46, -9.57, -6.71], ["Si", -1.38, -15.14, -6.77], ["Si", 1.24, -12.37, -3.97], ["Si", 1.39, -12.42, -6.67], ["Si", 4.13, -9.56, -4.08], ["Si", 4.22, -9.5, -6.73], ["Si", -4.16, -15.16, -6.77], ["Si", -4.11, -15.14, -9.44], ["Si", -1.39, -12.44, -6.79], ["Si", 1.26, -15.14, -3.91], ["Si", 4.18, -12.33, -1.42], ["Si", 4.07, -12.37, -4.02], ["Si", 6.95, -9.64, -1.37], ["Si", 6.83, -9.57, -4.08], ["Si", -1.37, -15.19, -4.07], ["Si", 1.66, -17.63, -1.2], ["Si", 4.16, -15.44, 1.71], ["Si", 4.23, -14.99, -1.33], ["Si", 6.9, -12.49, 1.36], ["Si", 6.97, -12.43, -1.43], ["Si", -1.29, -18.06, -1.29], ["Si", -1.34, -18.06, -4.14], ["Si", 1.36, -15.04, -1.36], ["Si", 6.85, -15.15, 1.37], ["Si", -6.88, -12.37, -6.79], ["Si", 9.53, -12.49, 1.42], ["Si", -4.21, -9.91, -6.95], ["Si", -4.13, -12.43, -6.81], ["Si", -1.28, -9.86, -3.88], ["Si", -1.22, -9.93, -7.01], ["Si", 1.42, -6.76, -4.14], ["Si", -1.49, -12.42, -4.07], ["Si", 1.18, -9.75, -1.49], ["Si", 1.45, -9.5, -4.18], ["Si", 3.95, -6.78, -1.38], ["Si", 4.11, -6.8, -3.99], ["Si", -4.28, -12.44, -4.11], ["Si", -1.34, -15.22, -1.29], ["Si", 1.35, -12.39, 1.36], ["Si", 1.26, -12.34, -1.39], ["Si", 4.36, -9.9, 1.4], ["Si", 4.35, -9.84, -1.51], ["Si", -3.86, -15.46, -1.17], ["Si", -3.88, -15.39, -4.15], ["Si", -1.52, -12.5, -1.31], ["Si", 1.23, -15.43, 1.78], ["Si", 3.9, -12.54, 3.98], ["Si", 4.19, -12.39, 1.26], ["Si", 6.52, -9.98, 3.84], ["Si", 6.97, -9.7, 1.29], ["Si", -1.29, -15.08, 1.33], ["Si", 1.27, -4.18, -4.14], ["Si", -6.86, -9.62, -4.03], ["Si", -1.4, -17.9, 1.3], ["Si", -4.25, -6.91, -3.86], ["Si", -4.31, -9.74, -3.89], ["Si", -1.45, -6.8, -1.38], ["Si", -1.43, -6.76, -3.96], ["Si", 1.29, -4.11, -1.42], ["Si", -4.33, -12.5, -1.28], ["Si", -1.4, -9.67, 1.41], ["Si", -1.73, -10.02, -1.1], ["Si", 1.18, -6.8, 1.27], ["Si", 1.3, -6.63, -1.41], ["Si", -7.03, -12.32, -1.34], ["Si", -6.97, -12.33, -4.12], ["Si", -4.23, -9.71, -1.31], ["Si", -1.43, -12.47, 1.42], ["Si", 1.44, -9.57, 3.97], ["Si", 1.27, -9.69, 1.3], ["Si", 4.46, -7.07, 4.25], ["Si", 3.92, -6.83, 1.32], ["Si", -4.12, -12.43, 1.44], ["Si", -1.41, -15.18, 4.18], ["Si", -4.17, -4.01, -1.24], ["Si", 1.35, -12.3, 4.03], ["Si", 4.06, -9.72, 6.72], ["Si", 4.02, -9.69, 4.03], ["Si", -4.09, -15.38, 4.15], ["Si", -4.05, -15.14, 1.45], ["Si", -1.62, -12.67, 4.01], ["Si", 1.15, -1.69, -1.38], ["Si", -6.94, -6.93, -1.22], ["Si", -6.96, -9.71, -1.3], ["Si", 4.15, -15.13, -9.51], ["Si", -4.2, -6.88, -1.26], ["Si", 6.84, -12.2, -9.53], ["Si", -1.61, -4.12, -1.34], ["Si", -9.56, -9.71, -1.25], ["Si", -4.11, -9.64, 1.41], ["Si", 6.88, -15.17, -6.88], ["Si", -1.33, -6.94, 1.24], ["Si", 9.51, -12.35, -6.79], ["Si", 1.25, -4.03, 1.28], ["Si", 1.35, -17.87, -9.42], ["Si", 4.09, -20.66, -6.66], ["Si", 6.85, -17.83, -4.1], ["Si", -1.34, -9.6, 4.06], ["Si", 9.53, -15.11, -4.11], ["Si", 1.29, -6.89, 3.98], ["Si", 1.29, -20.64, -6.77], ["Si", -6.69, -12.35, 1.54], ["Si", 4.1, -17.91, -6.76], ["Si", 6.53, -20.89, -3.93], ["Si", 4.13, -9.53, -9.42], ["Si", 9.63, -17.71, -4.04], ["Si", 12.09, -14.89, -1.27], ["Si", 12.07, -14.84, -4.24], ["Si", 3.93, -20.7, -4.12], ["Si", -1.46, -15.38, -12.17], ["Si", 1.13, -12.49, -9.63], ["Ni", 0.0, -16.55, -10.73], ["Ni", 2.69, -13.71, -10.75], ["Ni", 5.43, -10.85, -10.82], ["Ni", -0.05, -19.31, -8.17], ["Ni", 2.76, -16.51, -8.08], ["Ni", 5.73, -13.76, -8.37], ["Ni", 8.22, -10.92, -8.07], ["Ni", 2.62, -19.26, -5.44], ["Ni", 5.48, -16.48, -5.45], ["Ni", 8.17, -13.8, -5.46], ["Ni", 5.25, -19.24, -2.95], ["Ni", 8.19, -16.44, -2.66], ["Ni", 10.71, -13.57, -2.79], ["Ni", -2.76, -13.92, -10.92], ["Ni", -2.76, -16.5, -8.11], ["Ni", 0.01, -13.78, -8.11], ["Ni", 2.95, -10.93, -7.88], ["Ni", 5.55, -8.15, -8.11], ["Ni", -0.01, -16.54, -5.43], ["Ni", 2.54, -13.8, -5.14], ["Ni", 5.52, -10.98, -5.41], ["Ni", -0.21, -19.59, -2.69], ["Ni", 2.94, -16.29, -2.66], ["Ni", 5.58, -13.68, -2.77], ["Ni", 8.17, -10.94, -2.82], ["Ni", 5.45, -16.51, 0.08], ["Ni", 8.2, -13.85, 0.02], ["Ni", -5.52, -13.81, -8.07], ["Ni", -2.74, -11.25, -8.35], ["Ni", -2.8, -13.79, -5.43], ["Ni", 0.03, -11.01, -5.41], ["Ni", 2.84, -8.12, -5.4], ["Ni", -2.49, -16.75, -2.7], ["Ni", -0.17, -13.75, -2.67], ["Ni", 2.7, -10.93, -2.79], ["Ni", 5.48, -8.21, -2.67], ["Ni", 0.09, -16.52, 0.06], ["Ni", 2.74, -13.54, -0.2], ["Ni", 5.75, -11.15, -0.07], ["Ni", 5.44, -13.77, 2.65], ["Ni", 8.19, -11.07, 2.71], ["Ni", -5.55, -11.0, -5.46], ["Ni", -2.76, -8.34, -4.79], ["Ni", -5.82, -13.62, -2.7], ["Ni", -2.99, -11.22, -2.66], ["Ni", 0.11, -7.92, -2.79], ["Ni", 2.7, -5.35, -2.79], ["Ni", -2.82, -13.79, 0.05], ["Ni", -0.13, -11.16, 0.12], ["Ni", 2.31, -8.1, -0.12], ["Ni", -2.5, -16.38, 2.65], ["Ni", -0.01, -13.74, 2.77], ["Ni", 2.76, -11.01, 2.61], ["Ni", 5.48, -8.34, 2.65], ["Ni", 5.17, -11.28, 5.33], ["Ni", -8.3, -10.99, -2.77], ["Ni", -5.6, -8.29, -2.52], ["Ni", -2.96, -5.45, -2.64], ["Ni", -5.55, -11.01, 0.1], ["Ni", -2.75, -8.31, -0.05], ["Ni", -0.13, -5.34, -0.08], ["Ni", -5.33, -13.82, 2.94], ["Ni", -2.74, -11.04, 2.78], ["Ni", -0.01, -8.3, 2.64], ["Ni", 2.43, -5.43, 2.53], ["Ni", -2.97, -14.0, 5.54], ["Ni", 0.22, -10.74, 5.44], ["Ni", 2.78, -8.19, 5.34], ["Ni", 0.15, -0.36, -0.01]]}, "notes_on_the_results": {"doubts": ["A relaxation stopped early, with forces of up to 0.30 eV/Å and pressures of up to 0.1 GPa."]}, "run_times": ["relaxations with the learned potential PET-MAD, and not DFT, 5 runs (55 to 219 atoms): 45 to 201 s each on 4 vCPUs (AMD EPYC, Intel Xeon).", "PBEsol test for moments, in VASP, 4 runs (207 to 219 atoms): 1,611 to 2,399 s each on 32 vCPUs (AMD EPYC, Intel Xeon).", "PBEsol relaxation, in VASP, 10 runs (207 to 219 atoms): 617 to 7,098 s each on 32 vCPUs (AMD EPYC, Intel Xeon).", "r²SCAN single point with optical matrix elements, in VASP, 6 runs (207 to 219 atoms): 1,464 to 3,797 s each on 32 vCPUs (AMD EPYC, Intel Xeon).", "PBEsol single point with optical matrix elements, in VASP, 6 runs (207 to 219 atoms): 966 to 2,600 s each on 32 vCPUs (AMD EPYC, Intel Xeon).", "LDA single point with optical matrix elements, in VASP, 6 runs (207 to 219 atoms): 966 to 2,823 s each on 32 vCPUs (AMD EPYC, Intel Xeon)."]}